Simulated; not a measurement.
{"title": "A matched pair for the selective deposition of HfO₂: HfCl₄, with Hacac as the inhibitor, on Pt(111) and on SiO₂", "precursor": "HfCl₄ [hafnium tetrachloride]", "inhibitor": "Hacac [acetylacetone (enol)]", "co-reactant": "H₂O [water]", "series": ["Selective deposition: HfCl₄ [hafnium tetrachloride], after Hacac [acetylacetone (enol)], on two surfaces. The first is each member in turn, and the second is amorphous SiO₂ with 4.1 OH per nm²", "Selective deposition: HfCl₄ [hafnium tetrachloride], after each inhibitor, on two surfaces. The first is bare Pt(111), and the second is amorphous SiO₂ with 4.1 OH per nm²"], "method": "Plane-wave PAW DFT, on periodic slabs. Learned potentials quenched any glass and proposed the poses and paths, and r²SCAN+rVV10 refined the lowest, so it gives the structures, bond lengths and charges. The other functionals' energies are single points on those structures, with hybrids only where the slab has a gap. A lower pose or path may exist, and only a few sorts of first reaction were searched. On a layer those were up to three sorts at what is left of the surface, and one attack on the inhibitor.", "known_errors": "Such calculations failed our test of whether they predict a measured selectivity. A kinetic rule, which we fixed beforehand, turned their energies into a call of growth on one surface, on the other, or with no selectivity. It was right for 22 of 50 published cases (44%), where always saying “no selectivity” is right for 25. Of the 25 selective cases it got 6 and had 3 backwards, and it called 9 of the other 25 selective. Where all the functionals agreed it was right for 19 of 38. On 24 further cases it got 11, as does that same guess. This tests the slabs, the energies and that rule together, and says nothing of any one energy's accuracy. The simpler comparisons of rates that are given here weren't tested themselves, and neither they nor the methods' agreement should be read as a forecast of whether or where a film grows. Each surface is one small, ideal patch, which is taken to stay as it is. A rate is that of the most reactive site that was found, however scarce, so a face with few such sites can seem as reactive as one with many. Steps, grain boundaries, dirt, later reactions, the precursor's decomposition in the gas and the growth of nuclei are left out, so a ratio of first steps' rates isn't a film's selectivity. This method's transition states missed our check against measurements: r²SCAN+rVV10 put 18 of 19, mostly of small molecules on silicon and metals, lower against the gas than experiments do, and was off by 0.38 eV on average (76% of their mean size, or 3.7 decades in a rate at 250 °C), and rev-vdW-DF2 by 0.30 eV (59%). A second check judged r²SCAN+rVV10's mean errors by pass marks that we fixed beforehand. Its measurements are mostly of small molecules, and its desorptions mostly of weakly bound ones, near 200 K. The 55 free-energy barriers to desorption from metals were 22% off, mostly too high, which passes, but is no better than guessing one value for all (rev-vdW-DF2 was 30% off, mostly too low, and misses). Without Au and Ag r²SCAN+rVV10's error is 32%, which would miss. The 31 on bare oxides and graphite were 18% off, which passes (rev-vdW-DF2 was 29% off, and misses). The 20 prefactors of desorption were 1.5 decades off, mostly too high, which only just passes, but is no better than guessing one value for all. The 16 free-energy barriers to a first reaction on metals were 26% off, mostly too low, which misses (rev-vdW-DF2 was 26% off, mostly too low, and misses). The 14 free-energy barriers to a layer's decomposition on metals were 51% off, mostly too high, which misses, and is no better than guessing one value for all (rev-vdW-DF2 was 50% off, and misses). The worst was four times too high, in a perfect layer that left its fragments no free site, and 3 more layers gave no value. The 10 chances that a precursor reacts at a collision were 4.2 decades off, too high in 8, which misses, and is no better than guessing one value for all (rev-vdW-DF2 was 4.0 decades off, too high in 8, and misses). About half of those references are our estimates from the dose that saturates a face, whereas the calculation is for its best site. The 12 chances that H₂ or CH₄ reacts at a collision with a metal were 1.6 decades off, too high in 12, which passes (rev-vdW-DF2 was 1.0 decades off, too high in 10, and passes). The 43 full layers' densities were 27% off, which misses. On metals the outcome was right for 42 of 43 molecules that react on heating, and 18 of 27 that leave whole, which misses. Another 5 of its slowest cases hadn't ended. No rate was checked for a precursor of Mo, Ru or Hf, on a native oxide, or for any precursor on a layer. The SiO₂ slab isn't in its lowest form. The values here count from the slab as it was prepared, unless they say otherwise.", "definitions": "Energies are electronic ones, in eV, with no zero-point term. A binding energy, a top and a reaction energy count from the surface and the molecule apart, and are negative where they lie lower. A reaction's top is its highest saddle, or what stands in for one, and its products may lie higher still. Its barrier is that top above the whole molecule's bound state, as it's given. No barrier was searched between that state and the gas or a path's start, so the desorption barrier is taken as the binding's size. A reaction's values are those of the site where its path was followed, and its product may lie lower at another. A table of the fastest reaction's rates takes each method's own fastest at each temperature. But on a layer each reaction's way in from the gas was followed too, and gives the top where it's the harder step. A layer's loss counts from the intact layer, with any co-reactant apart. It's that of one of the better-held molecules, so a weaker one may go sooner, and the last ones later. A method that has no value for it is given r²SCAN+rVV10's in the fates. Those and the uptakes are a freshly dosed layer's, before any co-reactant. A star marks what is bound to the surface, and ·H a molecule or ligand that has taken up a hydrogen.", "rates": {"about": "Rates are by transition-state theory, from each named method's energies on r²SCAN+rVV10's structures, with a value for each temperature. The spread is the range of the methods' logarithms. rev-vdW-DF2 and optB88-vdW are close kin, so their agreement shows little. Gases are ideal, with their translation, rigid rotation, symmetry number and spin. Calculated vibrations are r²SCAN+rVV10's harmonic ones, of the whole molecule and of the surface's light atoms that it engages. A small imaginary one counts as real, and any under 50 cm⁻¹ is raised to that. Vibrations from the clean face are r²SCAN+rVV10's harmonic ones for the same sort of state without the inhibitor, so they leave out any entropy that crowding takes. Estimated vibrations come from a rule of ours, which turns a gas's rigid motions into soft vibrations and is fitted to calculated ones, so their prefactors are only typical ones. On 919 calculated states, most of them outside that fit, it misses the free energy's thermal part by 12% on average (about 13-fold in a rate at 280 °C), and by far more with bulky ligands, so it's shifted to match a like calculated state where there is one. Every site is taken to cover 0.2 nm², to match the calculated one, to ignore its neighbours and to trap each molecule that strikes it while it's empty. Desorption follows from that by detailed balance. “At once” marks a constant over kT/h, about 10¹³ s⁻¹, where this theory fails and no spread is given. A reaction's rate is how fast an unreacted site is converted for good, if that were its only reaction. A product can fall back until its by-product leaves, or until a further step uses it up, which is assumed to take a second. Only the time that a site spends unreacted is counted, so a rate can exceed that step's. A layer's group that leaves as a molecule counts as lost only once it's in the gas. An H atom that splits off an arriving molecule on a metal is assumed not to return. The rate includes the wait for a molecule, so it can't exceed the collisions, and methods that all reach that limit may still differ on the barrier. Tunnelling, other conformers and a weakly bound molecule's free gliding are left out, so the spread isn't the whole error. These are single steps on an ideal face, and not rates of growth.", "celsius": [150, 250, 350], "pressures_Pa": {"precursor": 10, "inhibitor": 100, "co-reactant": 100}}, "surfaces": {"Pt(111)": {"is": "bare Pt(111)", "work_function_eV": {"r²SCAN+rVV10": 5.82}}, "SiO₂": {"is": "amorphous SiO₂ with 4.1 OH per nm²", "note": "This is one patch of 1.5 nm² of one glass, whose sites differ from each other and from other patches'. It has strained small rings, and hollows about 5 Å deep.", "slab's_band_edges_from_the_vacuum_eV": {"r²SCAN+rVV10": {"highest_filled": -8.15, "lowest_empty": -1.93}, "HSE06-D3(BJ)": {"highest_filled": -9.09, "lowest_empty": -1.75}}}}, "precursor_on_the_clean_surfaces": {"Pt(111)": {"doubts": ["Some of these results are doubtful; see the notes after them."], "whole_molecule": {"held_by": "4 bonds between its Hf and the face's Pt and 3 bonds between its Cl and the face's Pt", "shortest_distances_Å": {"its Hf to the face's Pt": 2.53, "its Cl to the face's Pt": 2.42}, "its_most_stretched_bond": "Hf–Cl, by 9%", "bader_charge_of_the_bound_molecule_e": 0.16, "binding_energy_eV": {"r²SCAN+rVV10": -2.01, "rev-vdW-DF2": -1.49, "optB88-vdW": -1.52, "spread": "0.52 eV (26%)"}, "vibrations": "calculated", "desorption": {"log10_prefactor_per_second_at_250_C": 17.1, "log10_rate_constant_per_second": {"r²SCAN+rVV10": [-5.6, -1.2, 1.7], "rev-vdW-DF2": [0.6, 3.7, 5.9], "optB88-vdW": [0.3, 3.5, 5.7], "spread": [6.2, 4.9, 4.2]}}}, "fastest_reaction_by_r²SCAN+rVV10_at_250_C": {"equation": "HfCl₄ → HfCl₃* + Cl*", "doubts": ["Some of these results are doubtful; see the notes after them."], "sort": "scission of its Hf–Cl bond", "lengths_at_its_top_Å": {"Hf–Cl, parting": 3.19}, "bader_charge_of_the_gas's_atoms_at_its_end_e": 0.2, "reaction_energy_eV": {"r²SCAN+rVV10": -1.99, "rev-vdW-DF2": -1.45, "optB88-vdW": -1.47, "spread": "0.54 eV (27%)"}, "vibrations": "calculated", "log10_prefactor_per_second_at_250_C": 13.0, "notes_on_the_results": {"doubts": ["By r²SCAN+rVV10 at 250 °C its product mostly falls back, so its rate rests on the assumed further step, and would be higher if that is quicker, as when its parts move apart on the metal or one of them desorbs."]}}, "notes_on_the_results": {"doubts": ["The program warned of the electronic state or energy of the bound molecule (unconfirmed nonmagnetic state)."]}}, "SiO₂": {"whole_molecule": {"held_by": "2 bonds between its Hf and the face's O and 2 hydrogen bonds between its Cl and the face's H", "shortest_distances_Å": {"its Hf to the face's O": 2.32, "its Cl to the face's H": 2.36}, "its_most_stretched_bond": "Hf–Cl, by 6%", "bader_charge_of_the_bound_molecule_e": -0.04, "binding_energy_eV": {"r²SCAN+rVV10": -1.32, "rev-vdW-DF2": -1.03, "optB88-vdW": -1.28, "HSE06-D3(BJ)": -1.36, "ωB97M-V": -1.44, "spread": "0.41 eV (31%)"}, "vibrations": "calculated", "desorption": {"log10_prefactor_per_second_at_250_C": 17.4, "log10_rate_constant_per_second": {"r²SCAN+rVV10": [3.0, 5.7, 7.6], "rev-vdW-DF2": [6.4, 8.5, 9.9], "optB88-vdW": [3.5, 6.2, 8.0], "HSE06-D3(BJ)": [2.5, 5.4, 7.3], "ωB97M-V": [1.6, 4.6, 6.7], "spread": [4.8, 3.9, 3.2]}}}, "fastest_reaction_by_r²SCAN+rVV10_at_250_C": {"equation": "O–H* + HfCl₄ → O–HfCl₃* + HCl", "sort": "exchange of its Cl with the face's O–H", "lengths_at_its_top_Å": {"O–H, parting": 1.39, "H–Cl, forming": 1.43, "Hf–O, forming": 2.1}, "reaction_energy_with_the_by_product_in_the_gas_eV": {"r²SCAN+rVV10": -0.56, "rev-vdW-DF2": -0.43, "optB88-vdW": -0.59, "HSE06-D3(BJ)": -0.66, "ωB97M-V": -0.67, "spread": "0.24 eV (43%)"}, "desorption_barrier_of_the_by_product_eV": {"r²SCAN+rVV10": 0.5, "rev-vdW-DF2": 0.4, "optB88-vdW": 0.49, "HSE06-D3(BJ)": 0.43, "ωB97M-V": 0.49, "spread": "0.10 eV (20%)"}, "vibrations": "calculated", "log10_prefactor_per_second_at_250_C": 12.5}}}, "inhibitor_on_the_clean_surfaces": {"Pt(111)": {"doubts": ["Some of these results are doubtful; see the notes after them."], "whole_molecule": {"held_by": "2 bonds between its C and the face's Pt and 1 bond between its O and the face's Pt", "shortest_distances_Å": {"its C to the face's Pt": 2.1, "its O to the face's Pt": 2.18}, "its_most_stretched_bond": "C–C, by 9%", "bader_charge_of_the_bound_molecule_e": -0.05, "binding_energy_eV": {"r²SCAN+rVV10": -1.52, "rev-vdW-DF2": -1.1, "optB88-vdW": -1.13, "spread": "0.42 eV (28%)"}, "vibrations": "calculated", "desorption": {"log10_prefactor_per_second_at_250_C": 19.4, "log10_rate_constant_per_second": {"r²SCAN+rVV10": [1.7, 5.1, 7.4], "rev-vdW-DF2": [6.8, 9.2, 10.8], "optB88-vdW": [6.5, 9.0, 10.6], "spread": [5.1, 4.1, 3.4]}}}, "fastest_reaction_by_r²SCAN+rVV10_at_250_C": {"equation": "Hacac → acac* + H*, by O–H scission", "doubts": ["Some of these results are doubtful; see the notes after them."], "sort": "scission of its O–H bond", "lengths_at_its_top_Å": {"O–H, parting": 1.35}, "bader_charge_of_the_gas's_atoms_at_its_end_e": -0.04, "vibrations": "calculated", "log10_prefactor_per_second_at_250_C": 14.8, "notes_on_the_results": {"doubts": ["By r²SCAN+rVV10 at 250 °C its H could return within a second, so its rate holds only if that H is carried off."]}}, "other_reactions": [{"equation": "Hacac → C₅H₇O₂* + H*, by C–H scission, with further changes of bonds", "notes_on_the_results": {"doubts": ["Bonds other than its own changed too, and the energies include that."]}}], "notes_on_the_results": {"doubts": ["The program warned of the electronic state or energy of the bound molecule (unconfirmed nonmagnetic state)."]}}, "SiO₂": {"whole_molecule": {"held_by": "1 hydrogen bond between its O and the face's H", "shortest_distances_Å": {"its O to the face's H": 1.67}, "bader_charge_of_the_bound_molecule_e": 0.05, "binding_energy_eV": {"r²SCAN+rVV10": -1.15, "rev-vdW-DF2": -1.07, "optB88-vdW": -1.32, "HSE06-D3(BJ)": -1.18, "ωB97M-V": -1.15, "spread": "0.25 eV (22%)"}, "vibrations": "calculated", "desorption": {"log10_prefactor_per_second_at_250_C": 18.1, "log10_rate_constant_per_second": {"r²SCAN+rVV10": [5.5, 7.9, 9.5], "rev-vdW-DF2": [6.5, 8.7, 10.2], "optB88-vdW": [3.5, 6.3, 8.2], "HSE06-D3(BJ)": [5.1, 7.6, 9.3], "ωB97M-V": [5.5, 7.9, 9.6], "spread": [3.0, 2.4, 2.0]}}}, "fastest_reaction_by_r²SCAN+rVV10_at_250_C": {"equation": "OH* + Hacac → acac* + H₂O", "doubts": ["Some of these results are doubtful; see the notes after them."], "sort": "condensation of its O–H with the face's O–H group", "lengths_at_its_top_Å": {"O–H, parting": 1.37, "Si–O, parting": 1.82, "H–O, forming": 1.07, "Si–O, forming": 1.77}, "desorption_barrier_of_the_by_product_eV": {"r²SCAN+rVV10": 0.53, "rev-vdW-DF2": 0.36, "optB88-vdW": 0.45, "HSE06-D3(BJ)": 0.33, "ωB97M-V": 0.49, "spread": "0.20 eV (38%)"}, "vibrations": "calculated", "log10_prefactor_per_second_at_250_C": 11.8, "notes_on_the_results": {"doubts": ["A stretch of its way has no located saddle, and a higher one may lie there."]}}, "other_reactions": [{"equation": "Hacac → acac* + H*, by O–H scission, opening one of the face's Si–O bonds", "notes_on_the_results": {"doubts": ["At 250 °C its product mostly falls back."]}}]}}, "inhibitor_layers": {"Pt(111)": {"doubts": ["Some of these results are doubtful; see the notes after them."], "molecules_in_the_cell": 4, "molecules_per_nm2": 2.4, "height_Å": 4.2, "bonds_to_the_face": {"C–Pt": {"for_each_molecule": 2.0, "mean_Å": 2.14}}, "share_of_the_face_hidden_from_above": 0.88, "widest_opening_from_above_Å": 1.6, "widest_opening_with_one_missing_Å": 5.1, "energy_of_adding_the_first_eV": {"r²SCAN+rVV10": -1.41, "rev-vdW-DF2": -1.03, "optB88-vdW": -1.08, "spread": "0.38 eV (27%)"}, "loss_by_H₂O": {"equation": "C₅H₇O₂* + H₂O → Hacac + OH*", "doubts": ["Some of these results are doubtful; see the notes after them."], "vibrations": "calculated", "log10_rate_per_molecule_per_second": {"r²SCAN+rVV10": [-10.0, -7.7, -6.0], "rev-vdW-DF2": [-10.4, -8.0, -6.3], "optB88-vdW": [-9.5, -7.2, -5.7], "spread": [0.9, 0.8, 0.6]}, "notes_on_the_results": {"doubts": ["A stretch of its way has no located saddle, and a higher one may lie there.", "Bonds other than its own changed too, and the energies include that.", "The layer is crowded, in that its weakest molecule gains 0.4 eV less than a lone one in r²SCAN+rVV10. Any one molecule's loss can relieve that, so a fast loss may only thin the layer."]}}, "notes_on_the_results": {"doubts": ["A lone molecule's first product reacted further as DFT relaxed it, and the layer is of what it became. In a crowded layer that might not happen."]}}, "SiO₂": {"doubts": ["Some of these results are doubtful; see the notes after them."], "molecules_in_the_cell": 1, "molecules_per_nm2": 0.7, "height_Å": 4.3, "bonds_to_the_face": {"O–Si": {"for_each_molecule": 2.0, "mean_Å": 1.82}}, "hydrogen_bonds": {"the face's O–H to its O": {"for_each_molecule": 1.0, "mean_Å": 1.97}}, "share_of_the_face_hidden_from_above": 0.24, "widest_opening_from_above_Å": 8.0, "face's_protons_left_in_the_cell": {"O–H": 7}, "energy_of_adding_the_first_eV": {"r²SCAN+rVV10": -1.19, "rev-vdW-DF2": -1.0, "optB88-vdW": -1.19, "HSE06-D3(BJ)": -1.16, "ωB97M-V": -1.25, "spread": "0.25 eV (21%)"}, "notes_on_the_results": {"doubts": ["By r²SCAN+rVV10 this form wouldn't be taken up in 100 s at 100 Pa and then stay for a second, between 100 and 300 °C, so the layer may not form.", "The layer that we call full hides 24% of the face, not counting the face's own groups, and has an opening 8.0 Å wide. One more molecule can be added, and only our criterion on its energy stops the layer there."]}}}, "precursor_on_a_full_layer": {"Pt(111)": {"cell": "1.67 nm², with 156 atoms in the slab and its layer, 2×2 k-points and a cutoff of 570 eV", "whole_molecule": {"held_by": "bonding of its Hf to an inhibitor's O and bonding of its Cl to the face's Pt", "shortest_distances_Å": {"its Cl to the face's Pt": 2.65, "its Hf to an inhibitor's O": 2.12}, "height_of_its_Hf_above_the_undisturbed_layer's_highest_heavy_atom_Å": 0.9, "bader_charge_of_the_bound_molecule_e": -0.02, "binding_energy_eV": {"r²SCAN+rVV10": -1.2, "rev-vdW-DF2": -0.82, "optB88-vdW": -1.0, "spread": "0.38 eV (32%)"}, "vibrations": "estimated", "desorption": {"log10_prefactor_per_second_at_250_C": 17.2, "log10_rate_constant_per_second": {"r²SCAN+rVV10": [3.6, 6.2, 8.0], "rev-vdW-DF2": [8.2, 9.9, 11.1], "optB88-vdW": [6.0, 8.2, 9.6], "spread": [4.6, 3.7, 3.1]}}}, "fastest_reaction_by_r²SCAN+rVV10_at_250_C": {"equation": "[C₅H₆O₂]H* + HfCl₄ → [C₅H₆O₂]HfCl₃* + HCl, where the inhibitor's group is in square brackets", "sort": "an attack at the inhibitor's own O–H", "lengths_at_its_top_Å": {"O–H, parting": 1.44, "H–Cl, forming": 1.43, "Hf–O, forming": 2.21}, "reaction_energy_with_the_by_product_in_the_gas_eV": {"r²SCAN+rVV10": -0.33, "rev-vdW-DF2": -0.11, "optB88-vdW": -0.28, "spread": "0.22 eV (67%)"}, "vibrations": "estimated", "log10_prefactor_per_second_at_250_C": 13.1, "notes_on_the_results": {"doubts": ["In the learned potential its products didn't keep the equation's bonds while they lay together on the surface, so only their energy apart is given."]}}, "other_reactions": [{"equation": "HfCl₄ → HfCl₃* + Cl*", "r²SCAN+rVV10": {"reaction_energy_eV": -0.61}, "notes_on_the_results": {"doubts": ["At 250 °C its product mostly falls back."]}}]}, "SiO₂": "It wasn't calculated, since this layer isn't shown to stay at any of these temperatures, by any of the methods."}, "precursor_on_a_layer_with_one_molecule_missing": {"Pt(111)": {"cell": "1.67 nm², with 142 atoms in the slab and its layer, 2×2 k-points and a cutoff of 570 eV", "not_searched": ["No further reaction was searched, since in the learned potential the precursor reacts freely with the face itself."], "whole_molecule": {"held_by": "bonding of its Hf to the face's Pt and bonding of its Cl to the face's Pt", "shortest_distances_Å": {"its Cl to the face's Pt": 2.43, "its Hf to the face's Pt": 2.61}, "height_of_its_Hf_above_the_undisturbed_layer's_highest_heavy_atom_Å": -1.0, "bader_charge_of_the_bound_molecule_e": -0.02, "binding_energy_eV": {"r²SCAN+rVV10": -2.15, "rev-vdW-DF2": -1.65, "optB88-vdW": -1.78, "spread": "0.50 eV (23%)"}, "vibrations": "estimated", "desorption": {"log10_prefactor_per_second_at_250_C": 17.2, "log10_rate_constant_per_second": {"r²SCAN+rVV10": [-7.7, -2.9, 0.3], "rev-vdW-DF2": [-1.8, 1.9, 4.3], "optB88-vdW": [-3.3, 0.7, 3.3], "spread": [5.9, 4.8, 4.0]}}}}, "SiO₂": "It wasn't calculated, since this layer isn't shown to stay at any of these temperatures, by any of the methods."}, "comparison": {"about": "These are calculated steps on ideal slabs, and no forecast of whether or where a film grows, even where the methods agree. A rule that we built on such steps called 22 of 50 published cases of selective deposition rightly (44%), where always saying “no selectivity” gets 25. What follows comes from the same states as the rates above. The precursor's uptake is how often an empty site gains it for at least a second. Where the bound molecule stays that long, every collision is assumed to count, less any that a calculated saddle before that state turns back. Otherwise it's the collisions times the chance of its likeliest reaction that leaves its central atom there. It has a range where a product can fall back or carry that atom off, or where the whole molecule, if it ignored its neighbours, would fill most sites but leaves within a second, as the further step that uses that state up takes a second or no time. Where r²SCAN+rVV10 has a by-product leave within that second, its calculated exit is the further step, and gives no range. By our own criterion the inhibitor stays where a lone molecule takes the layer's form within 100 s at 100 Pa, and then can't return to the gas within a second. A form that loses an H to a metal, or an acidic one to a bare metallic nitride's N or a metal's adsorbed O (whose hop to the metal is assumed), stays instead unless it's over 0.2 eV uphill in free energy, with that H adsorbed or gone as H₂ at 0.1 Pa, and always where we lack the H's energy. The layer is then taken to be complete, unless heat removes one of its molecules, or takes one over the top of a scission on a metal (other than a β hydrogen's), within a second, which may only thin it, and the precursor then has no rate. Nor has it where a form that wouldn't last crosses such a top, or loses one of two fragments other than H, sooner than it returns to the gas. Otherwise, where no form stays the surface is taken to be clean, though a few molecules may still break there, and where only another form does, whose layer wasn't calculated, the precursor has no rate. A layer is full by our own cut-off on what a further molecule gains, and a missing molecule's site is as it was before the inhibitor came. Further bonds, cross-links and reactions of a molecule's leftover ligands are left out, and only a few sorts of loss were searched. A form that has given off a by-product is assumed not to return, though on a hydroxylated oxide it might, by taking a neighbouring OH's proton.", "the_inhibitor's_fate": {"Pt(111)": {"note": "These leave out its decomposition, which has no calculated rate.", "r²SCAN+rVV10": ["stays unless it decomposes", "stays unless it decomposes", "stays unless it decomposes"], "rev-vdW-DF2": ["stays unless it decomposes", "stays unless it decomposes", "stays unless it decomposes"], "optB88-vdW": ["stays unless it decomposes", "stays unless it decomposes", "stays unless it decomposes"]}, "SiO₂": {"r²SCAN+rVV10": ["reacts too slowly to stay", "doesn't stay", "doesn't stay"], "rev-vdW-DF2": ["reacts too slowly to stay", "doesn't stay", "doesn't stay"], "optB88-vdW": ["reacts too slowly to stay", "doesn't stay", "doesn't stay"], "HSE06-D3(BJ)": ["reacts too slowly to stay", "doesn't stay", "doesn't stay"], "ωB97M-V": ["reacts too slowly to stay", "reacts too slowly to stay", "doesn't stay"]}}, "log10_of_the_precursor's_uptake_on_Pt(111)_over_that_on_SiO₂": {"without the inhibitor": {"r²SCAN+rVV10": [0.0, 0.0, -0.9], "rev-vdW-DF2": [-0.3, "-2.8 to 0.4", "-4.3 to 1.0"], "optB88-vdW": [-0.3, "-3.1 to 0.0", "-5.1 to 0.1"], "spread": [0.3, 3.1, 4.2]}}, "at_250_C": {"the inhibitor": "By r²SCAN+rVV10, on Pt(111) the inhibitor stays unless it decomposes, and on SiO₂ it doesn't stay. On Pt(111) the layer is of what a lone molecule went on to become (Hacac → C₅H₇O₂* + ½ H₂) after scission of one of its C–H bonds, which might not happen in a crowd. On Pt(111) no rate is given for the layer's loss by heat. On SiO₂ the inhibitor would react in about 10^3.6 s, so a longer dose or a slightly lower barrier would leave some of it.", "without the inhibitor": "By r²SCAN+rVV10, on Pt(111) the precursor binds by 2.0 eV and stays, and is assumed to be taken up at every collision, which is an upper limit, as any barrier on its way in is left out. On SiO₂ the precursor is taken up by reacting (O–H* + HfCl₄ → O–HfCl₃* + HCl), at about 10^4 s⁻¹. Its calculated uptake is within tenfold on the two by r²SCAN+rVV10, but left undecided between the two by rev-vdW-DF2 and optB88-vdW. It's over 1 s⁻¹ on both by all 3 methods."}}, "run_times": {"about": "Measured hours of all the calculations that this pair draws on, most of which other records share. A card is a GPU.", "programs": ["dft", "dft", "PET-MAD-S 1.6.0", "dft-python", "simple-dftd3 1.7"], "r²SCAN+rVV10": {"core_hours": 1555.06}, "rev-vdW-DF2": {"core_hours": 297.57}, "optB88-vdW": {"core_hours": 283.83}, "HSE06-D3(BJ)": {"core_hours": 0.23, "card_hours": 0.08}, "ωB97M-V": {"core_hours": 0.59, "card_hours": 0.17}, "searches, and other runs": {"core_hours": 483.41, "card_hours": 0.22}}}